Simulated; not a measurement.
{"formula": "Mg3Rh5Si6", "space_group": "Pmmn", "property": "electric field gradients and quadrupole couplings", "method": {"name": "r²SCAN", "program": "dft", "known_error": "In our tests on 74 crystals, 83 quadrupole couplings of various elements lay typically 10% from the measured ones, and within 25% four times in five, though small ones can be far off."}, "notes": ["The gradients are for atoms at rest. Vzz is the tensor's principal value of largest size. A coupling is the size of eQVzz/h, for the isotope's tabulated quadrupole moment Q (Stone, IAEA, INDC(NDS)-0833, 2021). A site's number counts its element's sites in the structure's order."], "caution": "Some of these results are doubtful; see the notes after them.", "values": {"sites": {"Mg1": {"Vzz_1e21_V_per_m2": -0.64, "asymmetry": 0.99, "isotope": "25Mg", "quadrupole_coupling_size_MHz": 3.06, "highest_NQR_line_MHz": 0.811}, "Mg2": {"Vzz_1e21_V_per_m2": 2.49, "asymmetry": 0.15, "Vzz_axis": "at 84° to its shortest bond (to Si)", "isotope": "25Mg", "quadrupole_coupling_size_MHz": 12.0, "highest_NQR_line_MHz": 3.58}, "Rh1": {"Vzz_1e21_V_per_m2": -6.39, "asymmetry": 0.16}, "Rh2": {"Vzz_1e21_V_per_m2": -8.19, "asymmetry": 0.64}, "Rh3": {"Vzz_1e21_V_per_m2": 4.31, "asymmetry": 0.78}, "Si1": {"Vzz_1e21_V_per_m2": -6.43, "asymmetry": 0.83}, "Si2": {"Vzz_1e21_V_per_m2": -2.84, "asymmetry": 0.26}, "Si3": {"Vzz_1e21_V_per_m2": -2.96, "asymmetry": 0.44}, "Si4": {"Vzz_1e21_V_per_m2": -2.41, "asymmetry": 0.79}}}, "structure": {"origin_choice": 2, "cell": {"a": 3.78, "b": 11.859, "c": 9.322}, "sites": [["Mg", "2a", 0.25, 0.25, 0.1941], ["Mg", "4e", 0.25, 0.5534, 0.2567], ["Rh", "2a", 0.25, 0.25, 0.6633], ["Rh", "4e", 0.25, 0.133, 0.9302], ["Rh", "4e", 0.25, 0.5932, 0.6534], ["Si", "2b", 0.25, 0.75, 0.1177], ["Si", "2b", 0.25, 0.75, 0.4938], ["Si", "4e", 0.25, 0.0859, 0.5058], ["Si", "4e", 0.25, 0.5672, 0.9265]], "relaxed_in": "r²SCAN", "starting_structure": "a calculated one from the Alexandria database"}, "ground_state": {"method": "r²SCAN", "program": "dft", "energy_above_hull_meV_per_atom": 92, "magnetic_order": "none"}, "notes_on_the_results": {"notes": ["At Rh1, Rh2, Rh3, Si1, Si2, Si3 and Si4, a coarser mesh of k-points may change the gradient by up to a quarter, or by 0.04 × 10²¹ V/m² where it is small.", "Where the asymmetry is near 1, Vzz's sign and axis say little.", "The remaining notes are on the crystal's structure and ground state.", "Started from a learned potential's guess instead, DFT relaxes the crystal into another form, with space group Pmmn and 14.50 Å³ per atom, which is 6 meV per atom lower, and which the energy above the hull doesn't count."]}, "run_times": {"this_property": ["r²SCAN single point with electric field gradients, 2 runs (28 atoms): 23 s (144 k-points) and 36 s (240 k-points) on 16 vCPUs (Intel Xeon)."]}}